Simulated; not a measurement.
{"fragment": "SiH3N(CH3)2", "formula": "SiC2H9N", "covered_by": "Me-amd*, 3 in the cell, or 1.9 a nm²", "abbreviations": {"Me-amd": "N,N'-dimethylacetamidinate, C4H9N2"}, "face": "NiSi(111)", "about": "Part of a network of reactions for the thermal atomic layer deposition of NiSi on itself. The slab was cut from the crystal at rev-vdW-DF2's lattice (a = 5.156, b = 3.364, c = 5.600 Å), and is 8.2 Å thick, with its lowest 57% of atoms held and Ni and Si outermost. In rev-vdW-DF2 it had the lowest surface energy, by only 1 to 3%, of 39 endings of 9 low-index faces that aren't polar, each in its smallest cell, at chemical potentials midway between those of the film's equilibria with its two neighbouring solids. In rev-vdW-DF2's tests of this slab with Cl, CO and an adatom, a finer k-mesh than the energies' moved an energy of adsorption by up to 0.01 eV (0.8%), a wider cell (where the site was the same) by 0.009 eV (0.7%), and more held layers by 0.03 eV (2.3%), where the percentages are of those energies' mean size.", "method": "Plane-wave PAW DFT in our DFT code. rev-vdW-DF2 made the structures and vibrations, from starts that learned potentials proposed, and r²SCAN+rVV10, optB88-vdW and RPBE are single points on those structures. optB88-vdW is close kin to rev-vdW-DF2, so their agreement shows little. RPBE has no dispersion, so it binds large fragments too weakly, to the slab and to each other. A star marks what is adsorbed. Energies are electronic, with no zero-point energy unless they say so. PET-MAD ran with D3 dispersion. The slab is Ni56Si64, with its lowest 68 atoms held, in a cell of 1.54 nm² by 30 Å, with a dipole correction. Its k-mesh is 2×2 shifted for structures and 3×3 shifted for energies, which are extrapolated from a Gaussian smearing of 0.2 eV. Each energy had a search for lower electronic states. rev-vdW-DF2's also tested for a magnet, and the other methods have spin only where it found one. In a bond or a structure the slab's atoms are marked (s) and the layer's (l), and z is from the slab's highest atom under the layer alone. Atoms count as bonded within 1.22 times the sum of their covalent radii plus 0.1 Å, and hollows of different stacking aren't told apart. Wavenumbers are with the slab held still, so by the reduced mass the stretch of a bond to one of its atoms is too low, by up to about half where that atom is much the lighter. The layer is held still too, so the stretch of a heavy atom's bond to one of its light atoms can be several times too low. The layer's copies are spectators, and whatever the equation names is added to them. Every structure has that same count, which stay whole on the slab but are arranged anew, and its energy is taken against the layer alone, as its own search arranged it, which needn't be the lowest way. What is added can squeeze the spectators into the rest of a small cell, which can cost more than on a wide face at this coverage. Only a metal atom that is added, bare or in a complex, may bond to spectators, and not if one of its ligands is their like. Any other bond to one counts as another species, and so as another step. Whether such a layer would form, or last at a process's temperature, isn't tested here.", "the_layer_alone_in_rev-vdW-DF2": {"copies_by_their_bonds": {"C to 1 Si; N to 1 Si (×2)": 2, "N to 1 Si (×2)": 1}}, "known_errors": ["Against 9 binding energies of H, O and small molecules on Ru, Rh and Ir, derived from measurements, the mean absolute error was 0.33 eV (29% of the mean size) in rev-vdW-DF2, 0.49 (43%) in r²SCAN+rVV10, 0.33 (29%) in optB88-vdW and 0.29 (25%) in RPBE. In rev-vdW-DF2, all of them were too strong. RPBE's error is mostly that of NH₃ and two alkanes, which it binds too weakly or not at all. In rev-vdW-DF2, 7 differences between them of over 0.2 eV (0.61 on average) were 25% off, and 100% had the right sign. So rev-vdW-DF2 missed our pass mark (0.2 eV and 25%, with differences under 50% off and 85% right in sign). Trends between faces are barely tested. No measured case had a halogen, a precursor or a large ligand, or was on Mo or a compound.", "That check is of clean faces. Among spectators only two values were checked, water's binding among O on Ru and CO's barrier to burning among O on Rh (with 0.44 of a layer, against the measured 0.5), and the mean absolute error was 0.18 eV (20% of the mean size) in rev-vdW-DF2, 0.33 (37%) in r²SCAN+rVV10, 0.18 (21%) in optB88-vdW and 0.27 (30%) in RPBE. These are too few for a pass.", "A lower arrangement may exist. A fragment that is no step's reactant has seldom had such a start.", "Of 161 random states and tops on covered faces, a search twice as long from another seed found one lower by over 0.1 eV for 29 (18%), by 1.12 eV at most, and only a higher one for 25. It found one for 1 of the 2 that had none.", "In 14 random cases with no spin in the narrower cells, VASP's r²SCAN+rVV10 gave the saddles' heights over their two ends within 0.008 eV of this program's on average (1.0% of their mean size), and 0.04 eV at worst."], "search": "The learned potential PET-MAD relaxed 112 starts, and then 128 changes to the lowest. The starts brought the free molecule down onto the layer or into a hole in it, or took its poses from the clean face, so a lower form may lie behind a barrier. Another learned potential relaxed the lowest again. DFT relaxed 8 of the proposed structures. The given state is from one that was taken from the path of a step.", "reaction": "SiH3N(CH3)2(g) → SiH3N(CH3)2*", "its_energy_eV": {"clean": {"rev-vdW-DF2": -1.21, "r²SCAN+rVV10": -1.4, "optB88-vdW": -1.24, "RPBE": -0.09}}, "entrance": {"about": "A rough estimate of what it costs to get through the layer. PET-MAD pressed the molecule through the layer onto the slab and lifted it off in several ways, and DFT relaxed only the highest point of the lowest one or two, with the height of its centre held and springs that keep its bonds from stretching far, which can raise it. A point whose layer then moved by over 0.8 Å is passed over, so the easiest way in may be lower. It lay 5.2 Å from the slab. That is no saddle, it includes any rearranging of the layer, and the factor has no entropy. The layer moved by up to 0.8 Å in that relaxation, so a point further in may lie higher.", "above_the_free_molecule_eV": {"rev-vdW-DF2": 0.12, "r²SCAN+rVV10": 0.25, "optB88-vdW": 0.03, "RPBE": -0.04, "range": "0.29 eV, 264% of their mean size (0.22 eV without RPBE)", "signs": "differ, but only by RPBE's"}, "°C": [200, 300, 400], "log10_Boltzmann_factor": {"rev-vdW-DF2": [-1.3, -1.1, -0.9], "r²SCAN+rVV10": [-2.7, -2.2, -1.9], "optB88-vdW": [-0.3, -0.3, -0.2], "RPBE": [0.0, 0.0, 0.0], "range": [2.7, 2.2, 1.9], "range_without_RPBE": [2.4, 1.9, 1.7]}}, "in_rev-vdW-DF2": {"bonded": "N to 1 Si; Si to 1 Ni and 1 Si; H to 1 Ni", "bonded_on_the_clean_face": "N to 1 Si", "bonds_to_the_slab_Å": {"N5–Si(s)": [1.91], "Si10–Ni(s)": [2.4], "Si10–Si(s)": [2.42], "H11–Ni(s)": [1.59]}, "own_bonds_Å": {"C1–N5": 1.48, "N5–C6": 1.48, "N5–Si10": 2.16, "Si10–H11": 1.73, "Si10–H12": 1.51, "Si10–H13": 1.51}, "bader_charge_e": -0.63, "bader_charges_e": {"C1": 0.28, "N5": -1.4, "C6": 0.29, "Si10": 1.89}, "work_function_eV": {"the_layer_alone": 3.22, "with_it": 3.08}, "to_the_nearest_spectators_Å": ["H4–H(l) 2.13", "H8–H(l) 2.38", "H13–H(l) 2.49"], "structure_Å": "C1 0.00 0.00 2.56; H2 -0.95 -0.26 2.07; H3 -0.22 0.46 3.53; H4 0.58 -0.92 2.71; N5 0.76 0.96 1.72; C6 1.98 1.33 2.49; H7 2.56 2.08 1.94; H8 2.61 0.44 2.65; H9 1.68 1.75 3.46; Si10 -0.45 2.73 1.49; H11 -1.35 4.20 1.33; H12 -1.24 2.46 2.76; H13 0.80 3.47 1.92; Si(s) 1.15 0.32 -0.03; Si(s) -1.85 1.82 -0.27; Ni(s) -1.23 4.18 -0.26; H(l) 0.75 -3.04 2.66; H(l) 4.89 -0.25 2.51; H(l) 2.76 4.67 2.88"}, "notes": ["Some of the clean face's values are from a cell of another width.", "SiH3N(CH3)2* is bound differently on the clean face (N to 1 Si), so the two faces' values are of unlike states."], "doubts": ["Some of these results are doubtful; see the notes after them."], "notes_on_the_results": {"doubts": ["In rev-vdW-DF2 1 of 8 starts of SiH3N(CH3)2* didn't stay as they were. The lowest of those became N(CH3)2* + SiH3*, 0.30 eV above the given state, which may be short-lived.", "In rev-vdW-DF2 1 of 5 starts of SiH3N(CH3)2* on the clean face didn't stay as they were. The lowest of those became SiH2N(CH3)2* + H*, 0.48 eV below the given state, which may be short-lived.", "On PET-MAD 13 of 112 starts of SiH3N(CH3)2* on the clean face broke up, so it may split as it lands. Its state is only the lowest that stayed whole."]}, "run_times": ["a search for a fragment's layers with the learned potential PET-MAD (240 atoms): 5,788 s on 16 vCPUs (AMD EPYC).", "anneals by molecular dynamics, and relaxations with a learned potential, and not DFT (165 atoms): 123 s on one shared H100.", "relaxations with a learned potential, and not DFT, 2 runs (165 to 178 atoms): 2 to 4 s each on one shared H100.", "rev-vdW-DF2 relaxation of a slab in our DFT code, 13 runs (165 to 178 atoms): 68 to 1,450 s each on 16 vCPUs (AMD EPYC, Intel Xeon).", "rev-vdW-DF2 single point on a slab in our DFT code, with a search for lower electronic states, 5 runs (165 to 178 atoms): 77 to 1,637 s each on 16 vCPUs (AMD EPYC, Intel Xeon).", "a search for a fragment's poses with the learned potential PET-MAD (133 atoms): 1,913 s on 16 vCPUs (Intel Xeon).", "a search for a fragment's poses among spectators with the learned potential PET-MAD (178 atoms): 4,364 s on 16 vCPUs (Intel Xeon).", "r²SCAN+rVV10 single point on a slab in our DFT code, with a search for lower electronic states, 3 runs (165 to 178 atoms): 343 to 715 s each on 16 vCPUs (AMD EPYC, Intel Xeon).", "optB88-vdW single point on a slab in our DFT code, with a search for lower electronic states, 3 runs (165 to 178 atoms): 107 to 182 s each on 16 vCPUs (AMD EPYC, Intel Xeon).", "RPBE single point on a slab in our DFT code, with a search for lower electronic states, 3 runs (165 to 178 atoms): 80 to 87 s each on 16 vCPUs (AMD EPYC).", "rev-vdW-DF2 force constants of an adsorbate by finite differences in our DFT code, 3 runs (178 atoms): 949 to 1,120 s each on 16 vCPUs (AMD EPYC).", "rev-vdW-DF2 relaxation with a molecule's height held in our DFT code, with the learned potential PET-MAD choosing the steps, 2 runs (178 atoms): 202 to 335 s each on 16 vCPUs (AMD EPYC, Intel Xeon)."]}